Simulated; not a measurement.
{"formula": "Fe3NiRh4", "space_group": "Pmmm", "property": "magnetic ground state among collinear orders", "method": {"name": "r²SCAN", "program": "dft", "known_error": "On metals of V to Ni other than oxides and halides in our tests, it told rightly whether a magnet has a net moment or is an antiferromagnet in 82 of 96, made strong magnets' net moments 14% too large on average, and gave moments to 13 of 22 that have no magnetic order. Its competing phases and elements may have used any of our builds. Put on one zero, their energies agreed within 0.13 meV per atom in nine of ten, but about one magnetic run in fifty ended in another state."}, "notes": ["The moments are spins alone, and a site's is that within a sphere whose radius is about 0.4 of its atom's shortest bond.", "A label such as Fe1 counts that element's sites, in the structure's order.", "Moments that are too large can reverse the polarisation's sign, as they do in iron.", "r²SCAN puts the magnetic metals Cr, Fe and Co too low in energy beside many of their compounds, so one that has been made can seem unstable, most of all where that element is among its competing phases.", "In our tests r²SCAN made most magnetic metals' net moments too large, a few by over half. A weak moment can be several times too large, and even a large one may not be real."], "caution": "Some of these results are doubtful; see the notes after them.", "values": {"magnetic_order": "ferromagnetic", "kind_of_order_is_decided_in_this_method": true, "net_moment_μB_per_formula_unit": 15.1, "magnetisation_T": 1.67, "site_moments_μB": {"Fe1": 3.43, "Fe2": 3.44, "Ni": 1.01, "Rh1": 1.1, "Rh2": 1.03, "Rh3": 1.06}, "spin_polarisation_at_fermi_level_percent": -73, "list_of_orders": [{"order": "parallel spins", "energy_meV_per_magnetic_atom": 0}, {"order": "spins opposed in none of the Fe1–Fe2 pairs at 3.00 Å, none of the Fe1–Fe1 pairs at 3.01 Å and all of the Fe2–Fe2 pairs at 4.07 Å", "energy_meV_per_magnetic_atom": 93}, {"order": "spins opposed in none of the Fe1–Fe2 pairs at 3.00 Å, half of the Fe1–Fe1 pairs at 3.01 Å and none of the Fe2–Fe2 pairs at 4.07 Å", "energy_meV_per_magnetic_atom": 101}, {"order": "spins opposed in all of the Fe1–Fe2 pairs at 3.00 Å, all of the Fe1–Fe1 pairs at 3.01 Å and none of the Fe2–Fe2 pairs at 4.07 Å", "energy_meV_per_magnetic_atom": 134}]}, "structure": {"cell": {"a": 3.013, "b": 4.191, "c": 8.358}, "sites": [["Fe", "1a", 0, 0, 0], ["Fe", "2r", 0, 0.5, 0.2571], ["Ni", "1c", 0, 0, 0.5], ["Rh", "1f", 0.5, 0.5, 0], ["Rh", "1h", 0.5, 0.5, 0.5], ["Rh", "2s", 0.5, 0, 0.2478]], "relaxed_in": "r²SCAN", "starting_structure": "a calculated one from the Alexandria database"}, "ground_state": {"method": "r²SCAN", "program": "dft", "energy_above_hull_meV_per_atom": 11}, "notes_on_the_results": {"notes": ["By their coarse meshes of k-points, the list's energies can be several meV off.", "The polarisation is averaged over about 0.1 eV, and is negative since it favours the minority spin.", "This is the lowest state found from 19 collinear starts. The list's distances and energies, per Fe or Ni atom, are from rougher runs with fewer k-points, on the structure relaxed from parallel spins. With the two compared states relaxed and with the full k-points, the best other state of this shape lies 75 meV per Fe or Ni atom higher. One opposed order ends in a cell of another shape, which differs from this one by a strain of up to 10%, and lies 70 meV per Fe or Ni atom above this state. That isn't a coupling of the spins. The list leaves out further states, from +111 up.", "The ground state leaves out spin–orbit coupling, which is strong on Rh, and can change or remove the moments, and with them the order and any gap."]}}